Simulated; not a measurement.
{"formula": "Y6C2AsSe3", "space_group": "C2/m", "property": "relaxed structure and formation energy", "method": {"name": "r²SCAN", "program": "dft", "known_error": "On compounds other than oxides and halides in our tests, it missed measured formation enthalpies by 0.06 eV per atom and volumes by 1.6% on average. Its competing phases and elements may have used any of our builds. Put on one zero, their energies agreed within 0.13 meV per atom in nine of ten, but about one magnetic run in fifty ended in another state."}, "notes": ["A learned potential took the relaxation's first steps, and DFT finished it. No distortion of lower symmetry was looked for, except any that an order of spins or orbitals brings, so the crystal may be unstable against one.", "The hull is built from a list of measured and predicted phases of these elements, in the same method. Most of those were relaxed by a learned potential and then loosely by DFT, which in a few left the potential's cell as it was.", "In our tests the cohesive energies of 22 transition metals missed by 0.4 eV per atom on average, and a compound carries its elements' errors in proportion.", "The states at the Fermi level are averaged over about 0.1 eV.", "A label such as Y1 counts that element's sites, in the structure's order.", "Our list of phases has no other structure of this formula, so none was compared."], "structure": {"cell": {"a": 17.294, "b": 3.876, "c": 8.02, "beta": 104.98}, "sites": [["Y", "4i", 0.1696, 0, 0.1228], ["Y", "4i", 0.1787, 0, 0.5596], ["Y", "4i", 0.4806, 0, 0.7432], ["C", "4i", 0.33, 0, 0.6621], ["As", "2a", 0, 0, 0], ["Se", "2c", 0, 0, 0.5], ["Se", "4i", 0.3378, 0, 0.1677]], "relaxed_in": "r²SCAN", "before_relaxation": {"source": "a calculated one from the Alexandria database", "space_group": "C2/m", "cell": {"a": 17.344, "b": 3.881, "c": 8.051, "beta": 104.95}, "sites": [["Y", "4i", 0.17, 0, 0.1238], ["Y", "4i", 0.1788, 0, 0.5596], ["Y", "4i", 0.4801, 0, 0.7426], ["C", "4i", 0.3299, 0, 0.6619], ["As", "2a", 0, 0, 0], ["Se", "2c", 0, 0, 0.5], ["Se", "4i", 0.3382, 0, 0.1678]]}}, "values": {"formation_energy_eV_per_atom": -1.59, "energy_above_hull_meV_per_atom": 15, "cohesive_energy_eV_per_atom": 5.79, "band_gap_eV": 0.0, "states_at_fermi_level_per_eV_per_atom": 0.18, "unenhanced_sommerfeld_coefficient_mJ_per_K2_per_mol_of_atoms": 0.42, "density_g_per_cm3": 5.56, "volume_Å3_per_atom": 21.64, "magnetic_order": "none", "dimensions_of_bonding": 3, "is_polar": false, "nearest_neighbours_Å": {"Y–C": 2.52, "Y–As": 2.78, "Y–Se": 2.83}, "neighbours": {"Y1": "2 C at 2.59 Å, 3 Se (1 at 2.84 and 2 at 3.01 Å), 1 As at 2.84 Å and 5 Y (1 at 3.47, 2 at 3.62 and 2 at 3.70 Å) [YC₂Se₃As octahedron, angles 80 to 97°]", "Y2": "3 C (1 at 2.53 and 2 at 2.61 Å), 3 Se (2 at 2.99 and 1 at 3.00 Å) and 7 Y at 3.46 to 3.71 Å [YC₃Se₃ octahedron, angles 80 to 96°]", "Y3": "1 C at 2.52 Å, 2 As at 2.78 Å, 3 Se (2 at 2.83 and 1 at 3.04 Å) and 4 Y (2 at 3.62 and 2 at 3.71 Å) [YCAs₂Se₃ octahedron, angles 82 to 97°]", "C": "6 Y at 2.52 to 2.61 Å", "As": "6 Y (4 at 2.78 and 2 at 2.84 Å)", "Se1": "6 Y (4 at 2.83 and 2 at 3.00 Å)", "Se2": "6 Y at 2.84 to 3.04 Å"}, "lowest_mixture_of_other_formulas": [{"formula": "Y2CSe", "space_group": "R-3m", "share_of_atoms": 0.5, "formation_energy_eV_per_atom": -1.41, "structure_is_from": "Alexandria"}, {"formula": "Y3As2Se", "space_group": "Immm", "share_of_atoms": 0.25, "formation_energy_eV_per_atom": -1.952, "structure_is_from": "OQMD"}, {"formula": "Y3CSe2", "space_group": "Fddd", "share_of_atoms": 0.25, "formation_energy_eV_per_atom": -1.649, "structure_is_by_analogy": true}], "energy_above_that_mixture_meV_per_atom": 15}, "notes_on_the_results": {"notes": ["Through its 2 C, 1 As and 3 Se, Y1 shares edges with 12 Y, and corners with 6 Y (Y–C/As/Se–Y 172 to 180°). Through its 3 C and 3 Se, Y2 shares edges with 12 Y, and corners with 6 Y (Y–C/Se–Y 172 to 180°). Through its 1 C, 2 As and 3 Se, Y3 shares edges with 12 Y, and corners with 6 Y (Y–C/As/Se–Y 174 to 180°).", "The formation energy is relative to hcp Y (ferromagnetic in r²SCAN, unlike the real metal; the moments lower that metal by about 40 meV per Y atom), graphite, black As (not its usual form) and trigonal Se.", "No lower state came from starting with parallel spins."]}, "run_times": {"relaxation_and_ground_state": ["The learned potential PET-MAD, first guess at the structure, which DFT may not use (12 atoms): 13 s on 4 vCPUs (AMD EPYC).", "r²SCAN single point, 2 runs (12 atoms): 15 s (135 k-points, light settings) and 20 s (36 k-points, spin-polarised) on 4 vCPUs (AMD EPYC).", "r²SCAN single point, 3 runs (12 atoms): from 8 s (135 k-points, spin-polarised, light settings) to 13 s (405 k-points) on 16 vCPUs (AMD EPYC), summing to 30 s.", "r²SCAN relaxation (12 atoms, 160 k-points, 5 steps): 23 s on 16 vCPUs (Intel Xeon).", "r²SCAN single point with band energies (12 atoms, 200 k-points, bands at 239 k-points): 16 s on 16 vCPUs (AMD EPYC).", "Together these used 22 vCPU-minutes."]}}